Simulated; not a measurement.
{"formula": "MgF2", "space_group": "P4_2/mnm", "property": "the optical frequencies, with the atoms that move in each", "method": {"name": "lattice dynamics at Γ, starting from the crystal as relaxed in AM05", "program": "VASP 6.6.1", "run_in": "AM05", "as_run": ["VASP calculated the vibrations at Γ from displacements in AM05, for the relaxed crystal."], "in_general": "The harmonic frequencies at the zone centre of the primitive cell are calculated in the ground state's own method and magnetic order, for a metal or an insulator. They leave out the longitudinal shift, anharmonicity and the rest of the zone, so they can't show that a crystal is stable. Against 15 or more crystals' measurements, r²SCAN's and HSE06's highest frequency was typically 2 or 3% off, more if soft. Our DFT code gives the force constants, or VASP the forces on displaced atoms, from which our own scripts take them. The scripts impose the crystal's symmetry and the acoustic sum rule, and find the modes."}, "notes": ["VASP calculated the vibrations at Γ from displacements in AM05, for the relaxed crystal."], "structure": {"cell": {"a": 4.664, "c": 3.074}, "sites": [["Mg", "2a", 0, 0, 0], ["F", "4f", 0.3036, 0.3036, 0]], "relaxed_in": "AM05", "starting_structure": "a measured one from the Crystallography Open Database"}, "values": {"lowest_optical_vibration_at_Γ_in_cm⁻¹": 90, "highest_vibration_at_Γ_without_the_longitudinal_shift_in_cm⁻¹": 492}, "notes_on_the_results": {"notes": ["Optical vibrations at Γ in cm⁻¹, each with the element that has the largest share of its kinetic energy: 90 (100% F), 199 (56% Mg), 236 (×2, 71% F), 279 (×2, 100% F), 287 (100% F), 383 (61% Mg), 385 (100% F), 391 (×2, 90% Mg), 405 (56% F), 431 (×2, 58% F), 492 (100% F). In a polar crystal these are the transverse frequencies.", "Each element's frequency in cm⁻¹, if one of its atoms moved in every primitive cell, all in step, with the other atoms held, as a root mean square over sites and directions: Mg 328 and F 307. That leaves out the forces between an atom and its own copies, the nearest 3.1 Å away, so an atom that moved alone could be far faster. The root mean square of all the frequencies at Γ, with the three acoustic ones as zero, is 314 cm⁻¹."]}, "run_times": {"this_calculation": ["VASP, AM05 forces in one displaced cell for Γ phonons, 8 runs (6 atoms, 128 k-points): 14 to 27 s each on 16 vCPUs, summing to 2.8 min."]}}